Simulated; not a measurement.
{"formula": "Hf3TiZn4", "space_group": "P4/mmm", "property": "orbital make-up of the electronic states", "method": {"name": "r²SCAN, with Löwdin's projections of the states", "program": "our DFT code", "known_error": "In our tests on 61 crystals, our DFT code and VASP agreed within 0.05 eV on a centre and 1 point on a share nine times in ten, but another choice of orbitals often changes a share by 10 to 60% of itself, and typically moves a centre by 0.1 eV, or by 0.3 for an early metal's d and 0.7 for a metal's p."}, "notes": ["Our DFT code projects the states on free atoms' orbitals, made orthogonal by Löwdin's method, and our own script averages over energy, so counts and shares are approximate.", "A shell's centre is the mean energy of the middle 80% of its filled states, over all its element's atoms, and its marks are the means around their 10% and 90% points. Its count includes its share of the bonds, so a formally empty shell has one too.", "In our tests against measurement (in arXiv:1505.05245 and arXiv:2007.11150), r²SCAN put the d states of Zn and Cd 1.6 to 3.2 eV too high.", "Energies are from the Fermi level, and states are counted down to −17 eV. A shell may have gaps between its marks, so its centre is a mean and needn't be a level. Weight in a distant band can pull a mark far out, and the centre too.", "Densities of states are of both spins, and are converged to about 5%, except beside narrow peaks and in dips. Those at the Fermi level are averaged over about 0.1 eV, so beside a steep edge they take in its tail.", "The rest of the states lies in shells that aren't named, such as most elements' outer s, or in no orbital, as between the atoms. Most metals' empty p shells aren't projected on, so their neighbours' counts and shares take in part of that weight.", "These states are calculated without spin–orbit coupling, which would split Hf 5d."], "caution": "The crystal's structure or ground state is in some doubt; see the notes after the results.", "structure": {"cell": {"a": 3.239, "c": 12.986}, "sites": [["Hf", "1a", 0, 0, 0], ["Hf", "2g", 0, 0, 0.2567], ["Ti", "1b", 0, 0, 0.5], ["Zn", "2h", 0.5, 0.5, 0.1286], ["Zn", "2h", 0.5, 0.5, 0.3875]], "relaxed_in": "r²SCAN", "starting_structure": "a calculated one from the Alexandria database"}, "values": {"filled_shells": {"Hf 5d": {"electrons_per_atom": 3.6, "centre_eV": -1.98, "lower_mark_eV": -5.5, "upper_mark_eV": -0.4}, "Ti 3d": {"electrons_per_atom": 3.2, "centre_eV": -1.43, "lower_mark_eV": -4.5, "upper_mark_eV": -0.3}, "Zn 3d": {"electrons_per_atom": 9.9, "centre_eV": -7.42, "lower_mark_eV": -7.6, "upper_mark_eV": -7.2}}, "states_at_the_fermi_level_per_eV_per_atom": 0.23, "mean_states_per_eV_per_atom_in_ranges_from_the_fermi_level": {"−1.5 to 0 eV": 0.72, "−0.3 to 0 eV": 0.44, "0 to 0.3 eV": 0.24, "0 to 1.5 eV": 0.69}, "shares_at_the_fermi_level_percent": {"Hf 5d": 59, "Ti 3d": 25, "Zn 3d": 1, "the rest": 15}, "states_at_the_fermi_level_per_eV_per_atom_of_its_element": {"Hf 5d": 0.36, "Ti 3d": 0.46, "Zn 3d": 0.006}}, "ground_state": {"method": "r²SCAN", "program": "our DFT code", "energy_above_hull_meV_per_atom": 20, "magnetic_order": "antiferromagnetic", "kind_of_order_is_decided_in_this_method": false}, "notes_on_the_results": {"notes": ["Within 1.5 eV of the Fermi level the density of states, per eV and atom and averaged over about 0.1 eV, is highest (1.24) at −0.75 eV. It stays above half of that from −0.97 to −0.28 eV. Within 1.5 eV of the Fermi level it is lowest (0.19) at +0.10 eV.", "The remaining notes are on the crystal's structure and ground state.", "The magnetic order is undecided, since the lowest states are too close to rank with confidence. Only some starts reach its moments, and DFT often gives such a metal moments that the real one lacks, so this one's may not be real."]}, "run_times": {"this_property": ["Our DFT code, r²SCAN single point with density of states (16 atoms, 396 k-points, 2,420-point k-mesh for the density of states, spin-polarised): 3.6 min on 16 vCPUs (AMD EPYC)."]}}